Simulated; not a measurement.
{"formula": "CaMo0.25Fe0.75O3", "space_group": "Pnma", "property": "random alloy", "of": {"alloy": "CaMo1-xFexO3", "x": 0.75}, "method": {"name": "r²SCAN+U (U = 2.5 eV on Fe and 2.7 eV on Mo) on a special quasirandom cell of 80 atoms, at 0 K and without the entropy of mixing; the gap is HSE06's without spin–orbit coupling, from that cell's highest filled level to its lowest empty one", "program": "The DFT code, and icet 4.0 for the arrangement", "known_error": "In our tests on 44 magnetic insulators of 3d metals, HSE06 missed the measured gap, mostly an edge of absorption, by 0.7 eV on average, and was usually too wide."}, "notes": ["The gap is that of one small arrangement, whose outermost levels may lie on a few atoms, so it can differ in a larger cell.", "In our tests two codes' mixing energies differed by up to 1.3 meV per atom, which here would be 0.03 eV in the interaction parameter.", "HSE06 can hold up the moments of an open d shell, and open a false gap in a compound that is really a metal, or make a real gap far too wide.", "r²SCAN+U can choose the wrong magnetic order for an end member, or give one to a crystal that really has none.", "The cell holds only 4 Mo atoms, so it is a rough stand-in for a random alloy.", "The distances are means over each shared site's 6 nearest atoms.", "The formation energy is relative to fcc Ca, Fe's fitted energy, Mo's fitted energy and O₂'s fitted energy."], "structure": {"cell": {"a": 5.537, "b": 7.593, "c": 5.379}, "sites": [["Ca", "4c", 0.0508, 0.25, 0.4888], [{"Mo": 0.25, "Fe": 0.75}, "4a", 0, 0, 0], ["O", "4c", 0.4771, 0.25, 0.5844], ["O", "8d", 0.2034, 0.5438, 0.7059]], "relaxed_in": "r²SCAN+U", "starting_structure": "one between the relaxed CaMoO3 and CaFeO3, both begun in the structure of CaMoO3, which is a measured one from the Crystallography Open Database"}, "values": {"band_gap_eV": 1.16, "mixing_energy_meV_per_atom": -105.4, "interaction_parameter_eV_per_shared_site": -2.809, "formation_energy_eV_per_atom": -2.436, "net_spin_moment_μB_per_atom": null, "mean_sizes_of_spin_moments_in_atomic_spheres_μB": {"Fe": 3.65, "O": 0.05}, "density_g_per_cm3": 4.52, "volume_Å3_per_atom": 11.31, "volume_above_vegards_law_percent": 2.5, "mean_nearest_neighbour_distances_Å": {"Mo–O": 1.92, "Fe–O": 2.0}}, "ground_state": {"method": "r²SCAN+U", "program": "dft", "energy_above_hull_meV_per_atom": 23}, "notes_on_the_results": {"notes": ["Among measured and predicted phases the hull is of Ca2Fe2O5 (Pnma), CaMoO4 (I4_1/a) and CaFeO3 (Pnma), and lies 128 meV per atom below the end members in this structure, from which the mixing energy is taken.", "The cell's spins were started in the antiferromagnetic order that was found for CaMoO3, with its ions' orbitals filled as in the end members. Another cell, which was started in CaFeO3's order, gave a mixing energy of −98.9 meV per atom, at x = 0.75. No other start was tried, so a lower state may exist, and a real alloy's spins may be disordered. The mixing energy is taken from each end member's own lowest state, which for CaFeO3 is ferromagnetic.", "The cell's net moment of 0.02 μB per atom doesn't count as a value, since it depends on how this one arrangement shares the atoms between the two directions of spin.", "The structure is the supercell's average, in CaMoO3's symmetry, and the atoms lie up to 0.23 Å from its sites. A learned potential took the relaxation's first steps, and DFT finished it."]}, "run_times": {"this_property": ["r²SCAN+U single point, 17 runs (20 atoms): from 10 s (24 k-points, spin-polarised, light settings) to 81 s (192 k-points, spin-polarised) on 4 vCPUs, summing to 8.2 min.", "r²SCAN+U single point, 17 runs (spin-polarised): from 10 s (20 atoms, 90 k-points, light settings) to 39 s (40 atoms, 48 k-points, light settings) on 16 vCPUs (AMD EPYC), summing to 6.4 min.", "r²SCAN+U search for the lowest filling of the orbitals, 4 runs (20 atoms, 18 k-points, spin-polarised, light settings): 15 s to 10 min each on 4 vCPUs (AMD EPYC), summing to 11 min.", "r²SCAN+U relaxation, 2 runs (20 atoms, spin-polarised): 47 s (72 k-points, 9 steps) and 92 s (36 k-points, 15 steps) on 4 vCPUs.", "r²SCAN+U relaxation (20 atoms, 90 k-points, spin-polarised, 12 steps): 80 s on 16 vCPUs (AMD EPYC).", "r²SCAN+U relaxation (20 atoms, 90 k-points, spin-polarised, 7 steps): 5 s on one H100 GPU.", "r²SCAN+U single point with band energies, 4 runs (20 atoms, 180 k-points, spin-polarised): from 44 s (bands at 8 k-points) to 3.4 min (bands at 92 k-points) on 4 vCPUs, summing to 6.3 min.", "r²SCAN+U single point with band energies (20 atoms, 180 k-points, bands at 27 k-points, spin-polarised): 46 s on 16 vCPUs (Intel Xeon).", "r²SCAN+U single point with band energies (20 atoms, 180 k-points, bands at 15 k-points, spin-polarised): 3 s on one H100 GPU.", "The learned potential PET-OMat, first guess at the structure, which DFT may not use (20 atoms): 10 s on 4 vCPUs (AMD EPYC).", "r²SCAN+U single point, 14 runs (20 atoms): from 12 s (24 k-points, spin-polarised, light settings) to 23 s (54 k-points, spin-polarised) on 4 vCPUs, summing to 4.2 min.", "r²SCAN+U single point, 29 runs (spin-polarised): from 11 s (20 atoms, 144 k-points, light settings) to 16 min (80 atoms, 5×5×5 k-mesh) on 16 vCPUs, summing to 41 min.", "r²SCAN+U relaxation, 6 runs (spin-polarised): from 16 s (20 atoms, 96 k-points, 6 steps) to 13 min (80 atoms, 60 k-points, 7 steps) on 16 vCPUs, summing to 26 min.", "r²SCAN+U single point with band energies, 6 runs (spin-polarised): from 26 s (20 atoms, 400 k-points, bands at 27 k-points) to 16 min (80 atoms, 120 k-points, bands at 119 k-points) on 16 vCPUs, summing to 33 min.", "The learned potential PET-OMat, relaxations of the shaken end members, with the choice of their supercell (80 atoms): 30 s on 4 vCPUs (AMD EPYC).", "icet and the learned potential PET-OMat, search for a special quasirandom structure, and its relaxation to start DFT from (80 atoms): 42 s on 4 vCPUs (AMD EPYC).", "r²SCAN+U relaxation, unconverged (80 atoms, 60 k-points, spin-polarised, 6 steps): 15 min on 16 vCPUs (AMD EPYC).", "HSE06 single point with band energies (80 atoms, 8 k-points, bands at 1 k-point, spin-polarised): 4.5 min on 32 vCPUs (Intel Xeon).", "Together these used 38 vCPU-hours and 9 s of an H100.", "Its runs, timed or not, include those on its pure end members."]}}